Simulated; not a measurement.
{"defect": "Sb in place of Si", "place": "2.0 Å into the Si from interface 1, the (001) interface of Si₀.₇₅Ge₀.₂₅ under Si", "stack": "Si₀.₇₅Ge₀.₂₅ on Si(001)", "series": ["an impurity on one Si site of Si (at atom Si140) in a stack of Si₀.₇₅Ge₀.₂₅ on Si(001), by its element"], "model": "The clean cell has 240 atoms and is 12.2 × 12.2 Å in the plane. It repeats 17 Å of Si₀.₇₅Ge₀.₂₅ and 16 Å of Si, with no vacuum. The cell is a coherent (001) superlattice of 17 Å of Si₀.₇₅Ge₀.₂₅ and 16 Å of Si, with Si's r²SCAN lattice constant in the plane (a = 5.444 Å). The Si₀.₇₅Ge₀.₂₅ is compressed by 0.9%. The alloy is quasi-random, with nearly its mean composition in each plane, and its band edges are those of a small cell that was chosen to match larger random ones'. It was built from the ideal lattices, and r²SCAN relaxed its atoms and, with the alloy ordered, its period.", "method": "Plane-wave PAW DFT in our DFT code, with waves that fade out about a cutoff of 510 eV and end at 561, the one k-point (¼, ¼, ¼) and 0.01 eV of Gaussian smearing. The meta-GGA r²SCAN and the screened hybrid HSE06 each relaxed all the atoms, at a fixed lattice. The learned potential PET-MAD, which knows no charge, relaxed 46 starts near this site and proposed 6 forms. Rough neutral single points, and then the relaxed states' orbitals, suggested which charges could be stable with the Fermi level between about -0.3 and 1.1 eV on HSE06's scale below. No charge past ±4 was tried, nor past ±2 in a cell that differs from the clean one only by an O atom or an added H. r²SCAN relaxed the likeliest forms, and some that were built by rule, with the charge +1, 0 or −1. In each charge that it held, it also relaxed any new form among the lowest two that another learned potential found from those forms and 32 or more distortions. That search had two rounds, whose starts and forms are counted together, repeats included. The second had more and other distortions, and handed up to twice as many forms to r²SCAN. HSE06 relaxed the lowest of them and further starts, with the charge +1. Each charge's lowest state was then solved again, in every functional, with a free spin and a search for lower electronic states. A charge counts only if it stays at the defect. Its periodic images are removed by this study's own solution of Komsa and Pasquarello's model, with a Gaussian charge and a fitted dipole between layers of calculated permittivity, lined up at the far atoms. As a check, HSE06 relaxed each state again in a cell of twice the area, without that search. A layer's band edges are calculated apart, in the same functional on a k-mesh, and lined up by the potential at its inner atoms. They are the bulk material's, and lack a thin layer's confinement, though a monolayer's are those of the lone sheet. A crystal's have r²SCAN's shift from spin–orbit coupling, which nothing else has, and a glass's lie in the tails of its bands. No energy has vibrations or temperature.", "known_errors": "Against 10 measured levels of dangling bonds at Si and SiC under SiO₂, HSE06 was 0.58 eV off on average (28% of the gap). That failed our check, as it did no better between like cases than predicting no change. On Si its +1/0 levels were on average 0.31 eV too low (28%), and its 0/−1 levels 0.13 eV too high (12%). On SiC those of a C adatom over a second-layer C, which may not be the measured centre, were 2.01 eV too high (62%). Against 46 measured levels of main-group defects in bulk crystals, placed in the middle of such stacks' channels, HSE06 gave a value for 43, and was 0.13 eV off on average (7% of the gap). That missed our marks, but beat predicting no change between like cases. Against 24 measured levels of transition metals placed likewise, HSE06 was 0.18 eV off on average (13% of the gap). That passed our check. Against 7 measured valence offsets of heterojunctions, HSE06 was 0.12 eV off on average (23% of their size). That missed our marks, but beat predicting no change between like cases. HSE06's isotropic hyperfine couplings were a median of 22% from 9 measured ones. That missed our marks, but beat predicting no change between like cases. This stack's HSE06 barrier for holes from Si₀.₇₅Ge₀.₂₅ into Si, as a mean over its interfaces, is 0.04 eV (21%) over the median of 4 laboratories' measurements. A 4×4 k-mesh moved r²SCAN's formation energies of seven defects by up to 0.03 eV (about 1%) in a stack on Si that is 12 Å wide, and a Si vacancy's by 0.18 eV (about 5%) in one of 11 Å. The search for forms had one round unless the method says two, and it can miss a lower one, above all in a glass. After one round, a harder search put some charge over 0.1 eV lower in r²SCAN in 18 of 70 random defects, by 0.55 eV on average (19% of those formation energies) and up to 1.3. After two, a third round did so in 8 of 50 others, by 0.47 eV on average (23% of those formation energies) and up to 1.0. A state with fewer than two unpaired electrons had our DFT code's light search for lower electronic states, and its standard one lowered none of 180 such states. In 139 defects, VASP's r²SCAN levels on the same structures differed by 0.02 eV on average (0.8% of the first layer's HSE06 gap).", "notes": ["Other charges were tried only in r²SCAN, which gave none that HSE06 took up. This cell can't show a shallow level."], "conventions": "Edges, levels and orbitals count from each functional's own valence edge of Si₀.₇₅Ge₀.₂₅, where that layer comes nearest to the defect. A formation energy has the Fermi level there, and exchanges atoms with rhombohedral Sb and Si. A solid element has its r²SCAN structure, a dense k-mesh, and no spin unless it's Cr, Mn, Fe, Co or Ni. Atoms keep their numbers in the clean stack. The near atoms' places count from the defect's centre, with z across the layers. Each is at its periodic image nearest that, so a bond may cross the cell's edge. An IAO charge is an atom's charge in our DFT code's intrinsic atomic orbitals.", "the_site_in_the_clean_stack_in_HSE06": {"atoms": [{"atom": "Si140", "bonds_angstrom": ["Si 2.354", "Si 2.355", "Si 2.359", "Si 2.362"], "bond_angles_degrees": [108.4, 109.5, 109.5, 109.5, 109.8, 110.1], "iao_charge": 0.0}]}, "band_edges_eV": {"HSE06": {"Si₀.₇₅Ge₀.₂₅": {"valence": 0.0, "conduction": 0.91}, "Si": {"valence": -0.26, "conduction": 0.86}}, "HISS": {"Si₀.₇₅Ge₀.₂₅": {"valence": 0.0, "conduction": 1.17}, "Si": {"valence": -0.28, "conduction": 1.12}}, "TASK": {"Si₀.₇₅Ge₀.₂₅": {"valence": 0.0, "conduction": 0.83}, "Si": {"valence": -0.25, "conduction": 0.75}}, "r²SCAN": {"Si₀.₇₅Ge₀.₂₅": {"valence": 0.0, "conduction": 0.57}, "Si": {"valence": -0.24, "conduction": 0.52}}, "G₀W₀ from HSE06, in the bulk crystal, on HSE06's scale, with no like correction to the defect's levels": {"known_error": "G₀W₀'s edges aren't shown to be better than the hybrids'. It has no vertex terms or vibrations, its gap of Si is 1.41 eV, or 26% over the 1.12 measured at room temperature, and a start from r²SCAN made seven crystals' gaps 6 to 15% narrower.", "Si₀.₇₅Ge₀.₂₅": {"valence": -0.55, "conduction": 0.62}, "Si": {"valence": -0.81, "conduction": 0.6}}}, "lowest held charges as the Fermi level rises through the gap of Si₀.₇₅Ge₀.₂₅": {"HSE06": ["+1"], "HISS": ["+1"], "TASK": ["+1"], "r²SCAN": ["+1"]}, "charge_states": [{"charge": "+1", "formation_energy_eV": {"HSE06": 0.33, "HISS": 0.07, "r²SCAN": 0.6}, "in_HSE06": {"net_spin_moment_mu_B": 0, "atoms": [{"atom": "Sb241", "bonds_angstrom": {"Si150": 2.555, "Si130": 2.555, "Si145": 2.559, "Si125": 2.562}, "bond_angles_degrees": [108.6, 109.2, 109.5, 109.6, 109.8, 110.1], "iao_charge": 0.3}], "new_bonds_angstrom": {"Si125–Sb241": 2.56, "Si130–Sb241": 2.56, "Si145–Sb241": 2.56, "Si150–Sb241": 2.55}, "largest_move_of_a_host_atom_angstrom": {"within 5 Å": 0.2, "beyond": 0.04}, "included_correction_for_periodic_images_eV": 0.05, "near_atoms_angstrom": {"Sb241": [0.0, 0.0, 0.0], "Si150": [1.97, 0.65, 1.48], "Si130": [0.69, -1.99, -1.45], "Si145": [-1.98, -0.67, 1.48], "Si125": [-0.67, 1.98, -1.48], "Si133": [3.69, 1.21, -0.01], "Si131": [-1.23, 3.69, 0.03], "Si116": [1.24, 2.43, -2.78], "Si156": [1.22, 2.46, 2.77], "Si135": [-3.7, -1.24, -0.01], "Si155": [-2.46, 1.23, 2.77], "Si152": [2.45, -1.25, 2.77], "Ge120": [-1.23, -2.48, -2.75], "Si132": [1.23, -3.71, 0.04], "Si160": [-1.22, -2.48, 2.77], "Si115": [-2.49, 1.25, -2.76], "Si112": [2.47, -1.24, -2.77]}}, "change of HSE06's formation energy in a cell of twice the area, eV": 0.0}], "charges_tried_and_not_held": {"r²SCAN": {"0": "an electron lay in the stack's own empty states, wholly or in part", "−1": "an electron lay in the stack's own empty states, wholly or in part"}}, "agreement_of_the_functionals": {"formation_energies_of_one_sign": "1 of 1"}, "run_times": ["r²SCAN relaxation in our DFT code (240 atoms): 38 s on 16 vCPUs (AMD EPYC).", "search of the defect's forms with the learned potential PET-MAD, 2 runs (240 atoms): 199 to 267 s each on 16 vCPUs (AMD EPYC).", "r²SCAN single point with a search for lower states in our DFT code (240 atoms): 121 s on 16 vCPUs (AMD EPYC).", "r²SCAN rough single points on the proposed forms in our DFT code (240 atoms): 93 s on 16 vCPUs (AMD EPYC 9755).", "r²SCAN relaxation in our DFT code, 8 runs (240 atoms): 9 to 17 s each on one H100.", "relaxations with a learned potential, and not DFT, 2 runs (240 atoms): 5 to 7 s each on one shared H100.", "r²SCAN single point with a search for lower states in our DFT code (240 atoms): 12 s on one H100.", "HSE06 relaxation in our DFT code, 2 runs (240 to 480 atoms): 15 to 34 s each on one H200.", "HSE06 single point with a search for lower states in our DFT code (240 atoms): 36 s on one H200.", "HSE06 relaxation in our DFT code, 2 runs (240 to 480 atoms): 19 to 32 s each on one H100.", "HSE06 single point with a search for lower states in our DFT code (240 atoms): 37 s on one H100.", "HISS single point with a search for lower states in our DFT code (240 atoms): 62 s on one H100.", "HISS single point with a search for lower states in our DFT code (240 atoms): 59 s on one H200.", "TASK single point with a search for lower states in our DFT code (240 atoms): 11 s on one H100.", "TASK single point with a search for lower states in our DFT code (240 atoms): 140 s on 16 vCPUs (AMD EPYC)."]}